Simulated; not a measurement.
{"formula": "C11H20Cl3NO3", "space_group": "P2_1", "property": "spin–orbit splittings at the band edges", "method": {"name": "r²SCAN with spin–orbit coupling", "program": "dft", "known_error": "In our tests on 11 semiconductors with no atom heavier than tellurium, r²SCAN's split-off energies were typically 5% under the measured ones (in Carrier and Wei, arXiv:cond-mat/0403409), while its gaps are usually too narrow, and its spin splittings have had only one test against measurement (Sakano et al., arXiv:1205.3005)."}, "notes": ["The bands, and so the gap, were made self-consistent with spin–orbit coupling, with no atom moved.", "Coordinates of k are in the reciprocal axes of the conventional cell.", "The remaining notes are on the crystal's structure and ground state.", "In a crystal of molecules, the gap in r²SCAN+rVV10 was typically 35 to 45% narrower than by G₀W₀ in our tests."], "values": {"r²SCAN_gap_without_the_coupling_eV": 4.39, "r²SCAN_gap_with_the_coupling_eV": 4.39, "valence_top_at": "Γ", "conduction_bottom_at": "near k = (0.33, 0, −0.42)", "valence_spin_splitting_meV": 0, "valence_spin_splitting_coefficient_α_eV_Å": "under 0.05", "conduction_spin_splitting_meV": 2}, "structure": {"cell": {"a": 6.316, "b": 14.17, "c": 8.105, "beta": 95.5}, "sites": [["C", "2a", 0.006, 0, 0.4322], ["C", "2a", 0.0156, 0.5369, 0.0408], ["C", "2a", 0.038, 0.4637, 0.7452], ["C", "2a", 0.051, 0.132, 0.8921], ["C", "2a", 0.1277, 0.8709, 0.0309], ["C", "2a", 0.1316, 0.8931, 0.2145], ["C", "2a", 0.1506, 0.9614, 0.9322], ["C", "2a", 0.2371, 0.5128, 0.1212], ["C", "2a", 0.2612, 0.422, 0.7675], ["C", "2a", 0.4287, 0.2416, 0.4062], ["C", "2a", 0.4819, 0.6713, 0.7215], ["H", "2a", -0.0023, 0.9406, 0.5169], ["H", "2a", 0.0219, 0.3354, 0.0127], ["H", "2a", 0.0701, 0.6855, 0.0919], ["H", "2a", 0.0667, 0.1252, 0.7596], ["H", "2a", 0.1131, 0.5522, 0.5402], ["H", "2a", 0.1105, 0.8283, 0.2842], ["H", "2a", 0.1251, 0.0813, 0.1863], ["H", "2a", 0.1373, 0.5978, 0.831], ["H", "2a", 0.1415, 0.9455, 0.7997], ["H", "2a", 0.1636, 0.0321, 0.4527], ["H", "2a", 0.204, 0.1551, 0.9529], ["H", "2a", 0.2364, 0.5198, 0.2551], ["H", "2a", 0.2895, 0.9207, 0.256], ["H", "2a", 0.2885, 0.4415, 0.0961], ["H", "2a", 0.2788, 0.3754, 0.6626], ["H", "2a", 0.294, 0.3797, 0.8789], ["H", "2a", 0.3093, 0.9899, 0.9687], ["H", "2a", 0.2828, 0.7785, 0.9065], ["H", "2a", 0.3545, 0.5624, 0.0806], ["H", "2a", 0.3817, 0.4772, 0.7673], ["O", "2a", 0.3015, 0.8092, 0.0143], ["O", "2a", 0.2943, 0.6867, 0.7504], ["O", "2a", 0.3987, 0.1064, 0.2269], ["N", "2a", 0.0188, 0.5499, 0.8551], ["Cl", "2a", 0.1468, 0.2509, 0.3745], ["Cl", "2a", 0.4575, 0.8558, 0.6054], ["Cl", "2a", 0.4966, 0.6921, 0.3933]], "relaxed_in": "r²SCAN+rVV10", "starting_structure": "a measured one from the Crystallography Open Database"}, "ground_state": {"method": "r²SCAN+rVV10", "program": "dft", "energy_above_hull_meV_per_atom": 174, "magnetic_order": "none"}, "notes_on_the_results": {"notes": ["Without the coupling, neither edge is a threefold level that lies clear of the other bands, so no split-off energy is given.", "Spins at the valence edge: the band's two branches lie within 1 meV of each other. Near Γ they have no splitting that is linear in k, or one with a coefficient under 0.05 eV Å.", "Spins at the conduction edge: the band's two branches lie 1.9 meV apart. The edge lies 0.173 Å⁻¹ from the zone-boundary point k = (0.5, 0, −0.5), where time reversal makes them meet, and 4.0 meV lower than the band there. That is more than the splitting, so the edge has been moved by something else, and no linear coefficient describes it."]}, "run_times": {"this_property": ["r²SCAN single point, 2 runs (76 atoms): 29 s (18 k-points) and 60 s (60 k-points) on 16 vCPUs (Intel Xeon).", "r²SCAN single point with band energies, 2 runs (76 atoms, 18 k-points): 47 s (bands at 22 k-points) and 56 s (bands at 47 k-points) on 16 vCPUs (Intel Xeon).", "r²SCAN+SOC single point with band energies (76 atoms, 18 k-points, with a search for the band edges over many further k-points): 5.4 min on 16 vCPUs (Intel Xeon).", "Together these used 2.3 vCPU-hours."]}}